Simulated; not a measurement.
{"series": "The ions of MCp(NCMe), in the gas", "what_changes": "the central atom, M", "about": "These values are gathered from the members' own records, and the series may have further members that aren't given here. A pair of members is compared in the methods that have both. The methods disagree on it if two put it in opposite orders, each by more than any stated margin, and it's otherwise too close to tell if one is within that margin. Signs are counted likewise. A percentage is null where the mean size is within the margin. Agreement between methods doesn't show that they're right.", "quantities": [{"quantity": "the vertical ionisation energy, in eV", "methods_and_checks": ["Single points in PySCF, in a triple-zeta basis with diffuse functions (quadruple zeta for CCSD(T)), on ωB97X-D3(BJ) structures, with a shared spin–orbit shift and, unless the value is vertical, zero-point energy. A member may never have been made. The check that follows covers only the members that are marked as within it. On 24 measured vertical ionisation energies of transition metals' compounds (d⁰ and d¹⁰ halides and oxides, metallocenes and two carbonyls), ωB97M-V is off by a mean of 0.22 eV (2.3%), which passes the limit of 5% that was set beforehand, as do its trends."], "members": [{"member": "CoCp(NCMe)", "note": "CoCp(NCMe) has 1 further Co–C contact at a bonding distance (1.94 Å). The methods disagree on the spin of CoCp(NCMe): the singlet is lower in B2GP-PLYP-D3(BJ), by up to 0.28 eV. The relaxed CoCp(NCMe) is taken as the triplet in every method. In the reference determinant of B2GP-PLYP-D3(BJ), CoCp(NCMe) is a mixture of spins (⟨S²⟩ is 2.48, against 2.00 for a pure triplet), which makes B2GP-PLYP-D3(BJ) less sure. Its own record has more doubts.", "ωB97M-V": 6.97, "PBE0-D3(BJ)": 6.89, "r²SCAN-D4": 6.94, "B2GP-PLYP-D3(BJ)": 6.81}, {"member": "RhCp(NCMe)", "note": "RhCp(NCMe) has 1 further Rh–C contact at a bonding distance (1.96 Å).", "ωB97M-V": 7.53, "PBE0-D3(BJ)": 7.43, "r²SCAN-D4": 7.37, "B2GP-PLYP-D3(BJ)": 7.57}, {"member": "IrCp(NCMe)", "note": "IrCp(NCMe) has 1 further Ir–C contact at a bonding distance (1.93 Å).", "ωB97M-V": 7.74, "PBE0-D3(BJ)": 7.62, "r²SCAN-D4": 7.54, "B2GP-PLYP-D3(BJ)": 7.75}, {"member": "CuCp(NCMe)", "ωB97M-V": 6.76, "PBE0-D3(BJ)": 6.71, "r²SCAN-D4": 6.68, "B2GP-PLYP-D3(BJ)": 6.82}], "agreement": {"margin": 0.05, "all methods": {"on_each_member's_sign": {"agree": 4, "disagree": 0}, "on_each_pair's_order": {"agree": 5, "disagree": 0, "too_close_to_tell": 1}}, "PBE0-D3(BJ) against ωB97M-V": {"on_each_member's_sign": {"agree": 4, "disagree": 0}, "on_each_pair's_order": {"agree": 6, "disagree": 0}, "mean_difference": -0.0875, "mean_absolute_difference_as_percent_of_the_mean_size": 1.2, "mean_absolute_difference_in_changes_between_members_as_percent_of_their_mean_size": 6.6}, "r²SCAN-D4 against ωB97M-V": {"on_each_member's_sign": {"agree": 4, "disagree": 0}, "on_each_pair's_order": {"agree": 6, "disagree": 0}, "mean_difference": -0.117, "mean_absolute_difference_as_percent_of_the_mean_size": 1.6, "mean_absolute_difference_in_changes_between_members_as_percent_of_their_mean_size": 16.9}, "B2GP-PLYP-D3(BJ) against ωB97M-V": {"on_each_member's_sign": {"agree": 4, "disagree": 0}, "on_each_pair's_order": {"agree": 5, "disagree": 0, "too_close_to_tell": 1}, "mean_difference": -0.0125, "mean_absolute_difference_as_percent_of_the_mean_size": 0.9, "mean_absolute_difference_in_changes_between_members_as_percent_of_their_mean_size": 19.7}}}, {"quantity": "the adiabatic ionisation energy, in eV", "methods_and_checks": ["Single points in PySCF, in a triple-zeta basis with diffuse functions (quadruple zeta for CCSD(T)), on ωB97X-D3(BJ) structures, with a shared spin–orbit shift and, unless the value is vertical, zero-point energy. A member may never have been made. Each ion has the lowest form that any start reached. Other isomers weren't searched for, and may lie lower. The check that follows covers only the members that are marked as within it. On 23 measured adiabatic ionisation energies of transition metals' compounds (small oxides, carbonyls, Cp compounds and three monofluorides), ωB97M-V is off by a mean of 0.22 eV (2.9%), which passes the limit of 5% that was set beforehand, as do its trends."], "members": [{"member": "CoCp(NCMe)", "note": "CoCp(NCMe) has 1 further Co–C contact at a bonding distance (1.94 Å). CoCp(NCMe)⁺ has 1 stretched or broken Co–C bond (3.11 Å). So this value isn't comparable with an intact ion's. The methods disagree on the spin of CoCp(NCMe): the singlet is lower in B2GP-PLYP-D3(BJ), by up to 0.28 eV. The relaxed CoCp(NCMe) is taken as the triplet in every method. In the reference determinant of B2GP-PLYP-D3(BJ), CoCp(NCMe) is a mixture of spins (⟨S²⟩ is 2.48, against 2.00 for a pure triplet), which makes B2GP-PLYP-D3(BJ) less sure. Its own record has more doubts.", "ωB97M-V": 5.72, "PBE0-D3(BJ)": 5.77, "r²SCAN-D4": 6.13, "B2GP-PLYP-D3(BJ)": 5.53}, {"member": "RhCp(NCMe)", "note": "RhCp(NCMe) has 1 further Rh–C contact at a bonding distance (1.96 Å). RhCp(NCMe)⁺ has 1 stretched or broken Rh–C bond (3.19 Å). So this value isn't comparable with an intact ion's.", "ωB97M-V": 5.89, "PBE0-D3(BJ)": 6.0, "r²SCAN-D4": 6.18, "B2GP-PLYP-D3(BJ)": 6.19}, {"member": "IrCp(NCMe)", "note": "IrCp(NCMe) has 1 further Ir–C contact at a bonding distance (1.93 Å). IrCp(NCMe)⁺ has 1 stretched or broken Ir–C bond (3.16 Å). So this value isn't comparable with an intact ion's.", "ωB97M-V": 6.78, "PBE0-D3(BJ)": 6.88, "r²SCAN-D4": 6.98, "B2GP-PLYP-D3(BJ)": 6.94}, {"member": "CuCp(NCMe)", "ωB97M-V": 6.62, "PBE0-D3(BJ)": 6.59, "r²SCAN-D4": 6.59, "B2GP-PLYP-D3(BJ)": 6.73}], "agreement": {"margin": 0.05, "all methods": {"on_each_member's_sign": {"agree": 4, "disagree": 0}, "on_each_pair's_order": {"agree": 5, "disagree": 0, "too_close_to_tell": 1}}, "PBE0-D3(BJ) against ωB97M-V": {"on_each_member's_sign": {"agree": 4, "disagree": 0}, "on_each_pair's_order": {"agree": 6, "disagree": 0}, "mean_difference": 0.0575, "mean_absolute_difference_as_percent_of_the_mean_size": 1.2, "mean_absolute_difference_in_changes_between_members_as_percent_of_their_mean_size": 12.0}, "r²SCAN-D4 against ωB97M-V": {"on_each_member's_sign": {"agree": 4, "disagree": 0}, "on_each_pair's_order": {"agree": 5, "disagree": 0, "too_close_to_tell": 1}, "mean_difference": 0.218, "mean_absolute_difference_as_percent_of_the_mean_size": 3.7, "mean_absolute_difference_in_changes_between_members_as_percent_of_their_mean_size": 36.1}, "B2GP-PLYP-D3(BJ) against ωB97M-V": {"on_each_member's_sign": {"agree": 4, "disagree": 0}, "on_each_pair's_order": {"agree": 6, "disagree": 0}, "mean_difference": 0.095, "mean_absolute_difference_as_percent_of_the_mean_size": 3.0, "mean_absolute_difference_in_changes_between_members_as_percent_of_their_mean_size": 38.9}}}, {"quantity": "the adiabatic electron affinity, in eV", "methods_and_checks": ["Single points in PySCF, in a triple-zeta basis with diffuse functions (quadruple zeta for CCSD(T)), on ωB97X-D3(BJ) structures, with a shared spin–orbit shift and, unless the value is vertical, zero-point energy. A member may never have been made. Each ion has the lowest form that any start reached. Other isomers weren't searched for, and may lie lower. The check that follows covers only the members that are marked as within it. On 36 measured adiabatic electron affinities of transition metals' compounds (mostly oxides and carbonyls, with only two halides), ωB97M-V is off by a mean of 0.20 eV (9.8%), which passes the limit of 12% that was set beforehand, as do its trends."], "members": [{"member": "CoCp(NCMe)", "note": "CoCp(NCMe) has 1 further Co–C contact at a bonding distance (1.94 Å). CoCp(NCMe)⁻ has 1 stretched or broken Co–N bond (3.08 Å), 1 stretched or broken C–C bond (2.81 Å) and 1 new Co–C contact at a bonding distance (1.96 Å). So this value isn't comparable with an intact ion's. That form came from a start with a ligand already split, which anions with most other ligands didn't have. The methods disagree on the spin of CoCp(NCMe): the singlet is lower in B2GP-PLYP-D3(BJ), by up to 0.28 eV. The relaxed CoCp(NCMe) is taken as the triplet in every method. In the reference determinant of B2GP-PLYP-D3(BJ), CoCp(NCMe) is a mixture of spins (⟨S²⟩ is 2.48, against 2.00 for a pure triplet), which makes B2GP-PLYP-D3(BJ) less sure. Its own record has more doubts.", "ωB97M-V": 1.84, "PBE0-D3(BJ)": 1.56, "r²SCAN-D4": 1.78, "B2GP-PLYP-D3(BJ)": 1.98}, {"member": "RhCp(NCMe)", "note": "RhCp(NCMe) has 1 further Rh–C contact at a bonding distance (1.96 Å). RhCp(NCMe)⁻ has 1 stretched or broken Rh–N bond (3.17 Å), 1 stretched or broken C–C bond (2.85 Å) and 1 new Rh–C contact at a bonding distance (2.06 Å). So this value isn't comparable with an intact ion's. That form came from a start with a ligand already split, which anions with most other ligands didn't have.", "ωB97M-V": 2.18, "PBE0-D3(BJ)": 1.92, "r²SCAN-D4": 1.96, "B2GP-PLYP-D3(BJ)": 1.86}, {"member": "IrCp(NCMe)", "note": "IrCp(NCMe) has 1 further Ir–C contact at a bonding distance (1.93 Å). IrCp(NCMe)⁻ has 1 stretched or broken Ir–N bond (3.16 Å), 1 stretched or broken C–C bond (2.85 Å) and 1 new Ir–C contact at a bonding distance (2.08 Å). So this value isn't comparable with an intact ion's. That form came from a start with a ligand already split, which anions with most other ligands didn't have.", "ωB97M-V": 2.08, "PBE0-D3(BJ)": 1.83, "r²SCAN-D4": 1.91, "B2GP-PLYP-D3(BJ)": 1.92}, {"member": "CuCp(NCMe)", "note": "CuCp(NCMe)⁻ has 1 stretched or broken Cu–N bond (3.13 Å), 1 stretched or broken C–C bond (3.13 Å) and 2 new Cu–C contacts at a bonding distance (1.97, 2.01 Å). So this value isn't comparable with an intact ion's. That form came from a start with a ligand already split, which anions with most other ligands didn't have. The double hybrid lies 0.69 eV outside the other functionals' range for this value. Either side may be wrong, as where one determinant describes a species badly.", "ωB97M-V": 0.84, "PBE0-D3(BJ)": 0.75, "r²SCAN-D4": 0.94, "B2GP-PLYP-D3(BJ)": 0.05}], "agreement": {"margin": 0.05, "all methods": {"on_each_member's_sign": {"agree": 3, "disagree": 0, "too_close_to_tell": 1}, "on_each_pair's_order": {"agree": 3, "disagree": 3}}, "PBE0-D3(BJ) against ωB97M-V": {"on_each_member's_sign": {"agree": 4, "disagree": 0}, "on_each_pair's_order": {"agree": 6, "disagree": 0}, "mean_difference": -0.22, "mean_absolute_difference_as_percent_of_the_mean_size": 12.7, "mean_absolute_difference_in_changes_between_members_as_percent_of_their_mean_size": 13.6}, "r²SCAN-D4 against ωB97M-V": {"on_each_member's_sign": {"agree": 4, "disagree": 0}, "on_each_pair's_order": {"agree": 5, "disagree": 0, "too_close_to_tell": 1}, "mean_difference": -0.0875, "mean_absolute_difference_as_percent_of_the_mean_size": 7.9, "mean_absolute_difference_in_changes_between_members_as_percent_of_their_mean_size": 25.1}, "B2GP-PLYP-D3(BJ) against ωB97M-V": {"on_each_member's_sign": {"agree": 3, "disagree": 0, "too_close_to_tell": 1}, "on_each_pair's_order": {"agree": 3, "disagree": 3}, "mean_difference": -0.283, "mean_absolute_difference_as_percent_of_the_mean_size": 20.3, "mean_absolute_difference_in_changes_between_members_as_percent_of_their_mean_size": 69.2}}}, {"quantity": "the peak of the total cross section for ionisation by electrons, in Å²", "methods_and_checks": ["The binary-encounter-Bethe (BEB) model, on PySCF's Hartree–Fock orbitals with its threshold moved to DFT's ionisation energy, or on G₀W₀'s levels from ωB97X-D3(BJ). Both have core potentials beyond Ne. On 1 measured peak cross section of a transition metal's compound, BEB on Hartree–Fock's levels is off by 0.30 Å² (2.0%), but that is too few to judge."], "members": [{"member": "CoCp(NCMe)", "note": "CoCp(NCMe) has 1 further Co–C contact at a bonding distance (1.94 Å). The methods disagree on the spin of CoCp(NCMe): the singlet is lower in B2GP-PLYP-D3(BJ), by up to 0.28 eV. The relaxed CoCp(NCMe) is taken as the triplet in every method. In the reference determinant of B2GP-PLYP-D3(BJ), CoCp(NCMe) is a mixture of spins (⟨S²⟩ is 2.48, against 2.00 for a pure triplet), which makes B2GP-PLYP-D3(BJ) less sure. Its own record has more doubts.", "BEB on Hartree–Fock's levels": 19.2, "BEB on G₀W₀'s levels": 22.5}, {"member": "RhCp(NCMe)", "note": "RhCp(NCMe) has 1 further Rh–C contact at a bonding distance (1.96 Å).", "BEB on Hartree–Fock's levels": 21.8, "BEB on G₀W₀'s levels": 26.1}, {"member": "IrCp(NCMe)", "note": "IrCp(NCMe) has 1 further Ir–C contact at a bonding distance (1.93 Å).", "BEB on Hartree–Fock's levels": 22.4, "BEB on G₀W₀'s levels": 26.6}, {"member": "CuCp(NCMe)", "BEB on Hartree–Fock's levels": 20.4, "BEB on G₀W₀'s levels": 23.7}], "agreement": {"BEB on G₀W₀'s levels against BEB on Hartree–Fock's levels": {"on_each_member's_sign": {"agree": 4, "disagree": 0}, "on_each_pair's_order": {"agree": 6, "disagree": 0}, "mean_difference": 3.78, "mean_absolute_difference_as_percent_of_the_mean_size": 18.0, "mean_absolute_difference_in_changes_between_members_as_percent_of_their_mean_size": 35.5}}}, {"quantity": "the mean static electronic polarisability, in Å³", "methods_and_checks": ["ωB97M-V without its VV10 term, in PySCF, with all electrons in x2c-TZVPPall and diffuse functions. The polarisability is the electronic part alone, from the dipole in small static fields. The check that follows covers only the members that are marked as within it. On 16 measured polarisabilities (of hydrides, halides, three metallocenes and OsO4), ωB97M-V is off by a mean of 0.31 Å³ (3.6%), which passes the limit of 6% that was set beforehand, as do its trends."], "members": [{"member": "CoCp(NCMe)", "note": "CoCp(NCMe) has 1 further Co–C contact at a bonding distance (1.94 Å). The methods disagree on the spin of CoCp(NCMe): the singlet is lower in B2GP-PLYP-D3(BJ), by up to 0.28 eV. The relaxed CoCp(NCMe) is taken as the triplet in every method. In the reference determinant of B2GP-PLYP-D3(BJ), CoCp(NCMe) is a mixture of spins (⟨S²⟩ is 2.48, against 2.00 for a pure triplet), which makes B2GP-PLYP-D3(BJ) less sure. Its own record has more doubts.", "ωB97M-V": 16.7}, {"member": "RhCp(NCMe)", "note": "RhCp(NCMe) has 1 further Rh–C contact at a bonding distance (1.96 Å).", "ωB97M-V": 17.8}, {"member": "IrCp(NCMe)", "note": "IrCp(NCMe) has 1 further Ir–C contact at a bonding distance (1.93 Å).", "ωB97M-V": 17.6}, {"member": "CuCp(NCMe)", "ωB97M-V": 17.2}]}]}